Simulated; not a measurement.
{"formula": "SrMg2Zn", "space_group": "Cmcm", "property": "orbital make-up of the electronic states", "method": {"name": "r²SCAN, with Löwdin's projections of the states", "program": "our DFT code", "known_error": "In our tests on 61 crystals, our DFT code and VASP agreed within 0.05 eV on a centre and 1 point on a share nine times in ten, but another choice of orbitals often changes a share by 10 to 60% of itself, and typically moves a centre by 0.1 eV, or by 0.3 for an early metal's d and 0.7 for a metal's p."}, "notes": ["Our DFT code projects the states on free atoms' orbitals, made orthogonal by Löwdin's method, and our own script averages over energy, so counts and shares are approximate.", "A shell's centre is the mean energy of the middle 80% of its filled states, over all its element's atoms, and its marks are the means around their 10% and 90% points. Its count includes its share of the bonds, so a formally empty shell has one too.", "In our tests against measurement (in arXiv:1505.05245 and arXiv:2007.11150), r²SCAN put the d states of Zn and Cd 1.6 to 3.2 eV too high.", "Energies are from the Fermi level, and states are counted down to −17 eV. A shell may have gaps between its marks, so its centre is a mean and needn't be a level. Weight in a distant band can pull a mark far out, and the centre too.", "Densities of states are of both spins, and are converged to about 5%, except beside narrow peaks and in dips. Those at the Fermi level are averaged over about 0.1 eV, so beside a steep edge they take in its tail.", "The empty d shell of Sr is projected on for the shares, and not for the counts.", "The d shell of Sr is wide enough to take in part of the neighbours' states, so its weight at the Fermi level can be too high."], "caution": "Some of these results are doubtful; see the notes after them.", "structure": {"cell": {"a": 4.521, "b": 11.472, "c": 8.254}, "sites": [["Sr", "4c", 0, 0.0503, 0.25], ["Mg", "8f", 0, 0.3373, 0.059], ["Zn", "4c", 0, 0.7661, 0.25]], "relaxed_in": "r²SCAN", "starting_structure": "a calculated one from the Alexandria database"}, "values": {"filled_shells": {"Zn 3d": {"electrons_per_atom": 10.0, "centre_eV": -7.38, "lower_mark_eV": -7.4, "upper_mark_eV": -7.3}}, "states_at_the_fermi_level_per_eV_per_atom": 0.54, "mean_states_per_eV_per_atom_in_ranges_from_the_fermi_level": {"−1.5 to 0 eV": 0.49, "−0.3 to 0 eV": 0.52, "0 to 0.3 eV": 0.58, "0 to 1.5 eV": 0.49}, "shares_at_the_fermi_level_percent": {"Sr 4d": 39, "the rest": 61}, "states_at_the_fermi_level_per_eV_per_atom_of_its_element": {"Sr 4d": 0.84, "Zn 3d": 0.004}}, "ground_state": {"method": "r²SCAN", "program": "our DFT code", "energy_above_hull_meV_per_atom": 0, "magnetic_order": "none"}, "notes_on_the_results": {"notes": ["Within 1.5 eV of the Fermi level the density of states, per eV and atom and averaged over about 0.1 eV, is highest (0.84) at the upper end of that range. Within 1.5 eV of the Fermi level it is lowest (0.25) at +0.90 eV.", "The rest of the states lies in shells that aren't named, such as most elements' outer s, or in no orbital, as between the atoms. At the Fermi level it is so large that the named shells are a poor description. Most metals' empty p shells aren't projected on, so their neighbours' counts and shares take in part of that weight."]}, "run_times": {"this_property": ["Our DFT code, r²SCAN single point with density of states, 2 runs (8 atoms, 405 k-points, 2,048-point k-mesh for the density of states): 24 to 26 s each on 16 vCPUs.", "Of these, the runs added for the analysis of the shells (methods run: r²SCAN) used 6.4 vCPU-minutes.", "Of these, the runs added for the analysis of the Fermi level (methods run: r²SCAN) used 6.9 vCPU-minutes.", "A calculation may also rest on runs that weren't added for it."]}}